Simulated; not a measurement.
{"material": "LaPd₅ on Cd₂SeTe(001)", "family": "metallic compounds on III–V and II–VI semiconductors", "design": {"semiconductor": "Cd2SeTe", "face": "(001)", "contact": "LaPd5"}, "name": "LaPd₅ on Cd₂SeTe(001)", "semiconductor": "Cd2SeTe", "semiconductor_face": "(001)", "contact": "LaPd5", "contact_structure": "relaxed from COD 1522597", "contact_space_group": "P6/mmm", "spin": "none, so any magnetic order is left out", "terminating_element": null, "segregated_element": null, "method": "Periodic cells of alternating semiconductor and contact, each with two interfaces and its own orientation of the contact, which takes the strain. The learned potential PET-MAD chose each cell's endings and arrangement. Our DFT code then relaxed all but the semiconductor's middle in r²SCAN (PAW, 480 eV). A barrier joins r²SCAN's Fermi level to the bulk's HSE06 band edges through the electrostatic potential in that middle, with spin–orbit coupling in the valence edge. It and the interface energy are means of the cell's two interfaces. The interface energy is against the bulk semiconductor and the strained contact, whose strain energy is the learned potential's, at the chemical potentials given, which are in the middle of any range that is left free, and against the pure element for any added atoms. That with no reservoir has each cell at the potentials that favour it least, of those that the two crystals allow with the difference between the two mixed elements held as given. A relaxation has settled once its forces are under 0.12 eV/Å and the next step promises under 0.03 eV, or once they are under 0.35 eV/Å and two steps have gained under 0.03 eV.", "check_against_measurements": {"summary": "This method failed its comparison with measurements on such contacts. Against 47 published barriers of cleanly laid contacts on III–V crystals, nearly all pure metals and two on an antimony-covered face, it was 0.30 eV off (root mean square), and 0.19 eV too low on average. The difference between two contacts on one crystal was 0.22 eV off, which is worse than the 0.17 eV of predicting none, though the difference between two semiconductors under one metal did beat that. These compounds, the ordered alloys and interface energies are unchecked. So these values are this method's, and aren't known to be a real contact's.", "properties": {}}, "notes": ["every interface is clean and at 0 K; the search lets the outer 3 to 4 Å of each crystal mix, which for a reactive metal can take up most or all of the contact, as that may be only 11 Å thick", "the search is short and can miss the lowest arrangement, and the barriers have no image lowering or band bending", "the k-mesh is shifted to leave out the zone's centre, so states at a band's very edge aren't sampled; a negative barrier means that the Fermi level lies in the band, and its size is rough", "VASP supplied the band edges' small steps from the k-mesh to the true extrema, and the spin–orbit shift", "the two mixed elements' chemical potentials differ as the energies of formation of CdSe and CdTe do, or as nearly as the contact allows", "Cd₂SeTe is an ordered crystal, which stands for the alloy with equal parts", "a parent compound's calculated gap is 0.2 to 0.4 eV too narrow, so this crystal's is probably narrower than the real alloy's", "the comparison with measurements above has no II–VI crystal; in a separate one, electron barriers on ZnS, ZnTe and CdTe were nearly 0.4 eV too low"], "caution": "Some of these results are doubtful; see the notes after them.", "electron_barrier_eV": -0.22, "hole_barrier_eV": 1.32, "hse06_band_gap_eV": 1.1, "interface_energy_J_per_m2": -0.23, "interface_energy_with_no_reservoir_J_per_m2": 0.69, "values_are": "means over the cells", "cells_without_a_result": 0, "barrier_standard_error_eV": 0.42, "barrier_standard_error_is": "from the difference between a cell's two interfaces", "chemical_potentials_against_the_elements_eV": {"Cd": -0.55, "Se": -0.95, "Te": -0.55, "La": -1.82, "Pd": -0.36}, "cells": [{"contact_face": "(11-20)", "contact_strains_percent": [0.7, -2.7], "area_angstrom2": 81.0, "formula": "Cd31La14Pd52Se16Te20", "electron_barrier_eV": -0.22, "hole_barrier_eV": 1.32, "interface_energy_J_per_m2": -0.23, "rough_electron_barriers_at_the_semiconductors_upper_and_lower_faces_from_the_field_in_its_middle_eV": [0.2, -0.65], "k_mesh": [4, 4, 1], "largest_force_eV_per_angstrom": 0.078, "relaxation_settled": true, "thickest_mixed_layer_angstrom": 1.1, "contact_atoms": 66, "contact_atoms_over_3.6_angstrom_from_the_semiconductors": 44, "structure_from_the_learned_potential": {"lattice_angstrom": [[9.0, 0.0, 0.0], [0.0, 9.002, 0.0], [0.018, 0.286, 41.934]], "species": ["La", "La", "Pd", "Pd", "Pd", "Pd", "Pd", "Pd", "Pd", "Pd", "Pd", "Pd", "La", "La", "Pd", "Pd", "La", "Te", "Te", "Te", "Te", "Cd", "Cd", "Cd", "Cd", "Se", "Se", "Se", "Se", "Cd", "Cd", "Cd", "Cd", "Te", "Te", "Te", "Te", "Cd", "Cd", "Cd", "Cd", "Se", "Se", "Se", "Se", "Cd", "Cd", "Cd", "Cd", "Te", "Te", "Te", "Te", "Cd", "Cd", "Cd", "Cd", "Se", "Se", "Se", "Se", "Cd", "Cd", "Cd", "Cd", "Te", "Te", "Te", "Te", "Cd", "Cd", "Cd", "Cd", "Se", "Se", "Se", "Se", "Cd", "Cd", "La", "Cd", "Te", "Te", "Te", "Te", "Pd", "Pd", "Pd", "Pd", "La", "La", "Pd", "Pd", "Pd", "Pd", "Pd", "Pd", "Pd", "Pd", "Pd", "Pd", "Pd", "Pd", "La", "La", "Pd", "Pd", "Pd", "Pd", "Pd", "Pd", "Pd", "Pd", "La", "La", "Pd", "Pd", "Pd", "Pd", "Pd", "Pd", "Pd", "Pd", "Pd", "Pd", "La", "La", "Pd", "Pd", "Pd", "Pd", "Pd", "Pd"], "cartesian_positions_angstrom": [[6.74, 4.701, -15.614], [2.24, 4.678, -15.191], [6.746, 7.666, -15.098], [2.246, 7.647, -15.106], [2.246, 1.719, -15.073], [6.745, 1.726, -14.977], [4.495, 0.182, -14.75], [8.997, 0.184, -14.754], [4.634, 6.4, -13.862], [8.864, 6.417, -13.854], [4.626, 2.995, -13.806], [8.865, 2.984, -13.801], [6.747, 0.066, -12.668], [2.248, 0.117, -12.68], [2.251, 6.138, -12.496], [2.246, 3.086, -12.443], [6.746, 4.454, -12.101], [4.54, 6.76, -11.125], [8.962, 6.755, -11.12], [4.505, 2.26, -11.078], [8.992, 2.261, -11.073], [4.412, 4.53, -9.269], [0.077, 4.529, -9.263], [4.506, 8.989, -9.237], [8.99, 8.987, -9.239], [6.749, 9.0, -7.824], [6.745, 4.503, -7.889], [2.248, -0.004, -7.842], [2.248, 4.503, -7.797], [6.75, 6.751, -6.324], [6.75, 2.25, -6.324], [2.25, 6.751, -6.324], [2.25, 2.25, -6.324], [0.0, 6.751, -4.631], [0.0, 2.25, -4.631], [4.5, 6.751, -4.631], [4.5, 2.25, -4.631], [0.0, 0.0, -2.94], [0.0, 4.501, -2.94], [4.5, 0.0, -2.94], [4.5, 4.501, -2.94], [6.75, 9.002, -1.47], [6.75, 4.501, -1.47], [2.25, 0.0, -1.47], [2.25, 4.501, -1.47], [6.75, 6.751, 0.0], [6.75, 2.25, 0.0], [2.25, 6.751, 0.0], [2.25, 2.25, 0.0], [0.0, 6.751, 1.693], [0.0, 2.25, 1.693], [4.5, 6.751, 1.693], [4.5, 2.25, 1.693], [0.0, 0.0, 3.384], [0.0, 4.501, 3.384], [4.5, 0.0, 3.384], [4.5, 4.501, 3.384], [6.75, 9.002, 4.854], [6.75, 4.501, 4.854], [2.25, 0.0, 4.854], [2.25, 4.501, 4.854], [6.75, 6.751, 6.324], [6.75, 2.25, 6.324], [2.25, 6.751, 6.324], [2.25, 2.25, 6.324], [-0.008, 6.681, 8.016], [-0.006, 2.288, 8.03], [4.507, 6.68, 8.016], [4.506, 2.285, 8.029], [8.922, 8.979, 9.592], [4.586, 8.976, 9.594], [4.525, 4.476, 9.831], [8.981, 4.48, 9.833], [2.252, 8.545, 10.917], [6.751, 5.093, 11.186], [6.756, 0.446, 11.208], [2.251, 3.998, 11.301], [6.762, 2.852, 12.366], [2.26, 6.341, 12.408], [2.261, 1.161, 13.338], [6.762, 8.951, 13.744], [4.444, 6.989, 14.307], [0.074, 6.986, 14.318], [8.95, 3.028, 14.461], [4.568, 3.029, 14.463], [0.008, 0.466, 15.475], [4.518, 0.465, 15.477], [2.262, 7.963, 15.629], [6.762, 2.005, 15.755], [6.754, 5.076, 16.051], [2.254, 4.957, 16.176], [2.263, 1.866, 16.174], [6.764, 8.062, 16.26], [4.4, 7.339, 17.259], [0.129, 7.345, 17.265], [8.959, 2.554, 17.312], [4.568, 2.552, 17.314], [0.015, 4.966, 18.511], [4.513, 4.965, 18.512], [6.764, 3.509, 18.596], [6.764, 6.511, 18.582], [2.263, 3.414, 18.663], [2.264, 6.42, 18.718], [2.262, 0.38, 18.656], [6.759, 0.552, 18.728], [4.542, 2.764, 20.013], [-0.016, 2.763, 20.011], [4.538, 7.201, 19.97], [-0.01, 7.198, 19.974], [2.264, 1.955, 21.292], [6.764, 1.98, 21.414], [2.264, 7.965, 21.313], [6.764, 7.972, 21.374], [2.259, 4.942, 21.437], [6.762, 4.975, 21.311], [4.517, 0.467, 21.336], [0.01, 0.467, 21.336], [4.472, 7.203, 22.681], [0.055, 7.206, 22.684], [4.454, 2.697, 22.731], [0.073, 2.697, 22.731], [2.264, 6.494, 24.106], [6.764, 6.553, 23.929], [2.264, 3.444, 24.163], [6.764, 3.406, 23.937], [2.257, 0.471, 24.056], [6.758, 0.484, 24.133], [4.515, 4.967, 24.104], [0.012, 4.967, 24.102], [4.55, 2.623, 25.466], [-0.022, 2.626, 25.468], [4.528, 7.334, 25.417], [0.0, 7.33, 25.42]]}, "structure_relaxed_in_r2scan": {"lattice_angstrom": [[9.0, 0.0, 0.0], [0.0, 9.002, 0.0], [0.02, 0.277, 41.938]], "species": ["La", "La", "Pd", "Pd", "Pd", "Pd", "Pd", "Pd", "Pd", "Pd", "Pd", "Pd", "La", "La", "Pd", "Pd", "La", "Te", "Te", "Te", "Te", "Cd", "Cd", "Cd", "Cd", "Se", "Se", "Se", "Se", "Cd", "Cd", "Cd", "Cd", "Te", "Te", "Te", "Te", "Cd", "Cd", "Cd", "Cd", "Se", "Se", "Se", "Se", "Cd", "Cd", "Cd", "Cd", "Te", "Te", "Te", "Te", "Cd", "Cd", "Cd", "Cd", "Se", "Se", "Se", "Se", "Cd", "Cd", "Cd", "Cd", "Te", "Te", "Te", "Te", "Cd", "Cd", "Cd", "Cd", "Se", "Se", "Se", "Se", "Cd", "Cd", "La", "Cd", "Te", "Te", "Te", "Te", "Pd", "Pd", "Pd", "Pd", "La", "La", "Pd", "Pd", "Pd", "Pd", "Pd", "Pd", "Pd", "Pd", "Pd", "Pd", "Pd", "Pd", "La", "La", "Pd", "Pd", "Pd", "Pd", "Pd", "Pd", "Pd", "Pd", "La", "La", "Pd", "Pd", "Pd", "Pd", "Pd", "Pd", "Pd", "Pd", "Pd", "Pd", "La", "La", "Pd", "Pd", "Pd", "Pd", "Pd", "Pd"], "cartesian_positions_angstrom": [[6.74, 4.707, -15.709], [2.239, 4.709, -15.174], [6.743, 7.658, -15.072], [2.244, 7.683, -15.173], [2.243, 1.722, -15.123], [6.743, 1.748, -14.931], [4.5, 0.199, -14.792], [8.987, 0.2, -14.795], [4.59, 6.506, -13.808], [8.9, 6.514, -13.806], [4.592, 2.941, -13.774], [8.894, 2.933, -13.77], [6.746, 0.042, -12.681], [2.246, 0.116, -12.733], [2.245, 6.146, -12.376], [2.244, 3.076, -12.36], [6.748, 4.408, -12.327], [4.562, 6.707, -11.089], [8.929, 6.706, -11.087], [4.518, 2.272, -11.041], [8.974, 2.27, -11.038], [4.442, 4.508, -9.245], [0.048, 4.507, -9.242], [4.504, 8.975, -9.266], [8.992, 8.973, -9.266], [6.748, 8.997, -7.8], [6.745, 4.503, -7.816], [2.247, -0.007, -7.82], [2.246, 4.503, -7.772], [6.75, 6.751, -6.324], [6.75, 2.25, -6.324], [2.25, 6.751, -6.324], [2.25, 2.25, -6.324], [0.0, 6.751, -4.631], [0.0, 2.25, -4.631], [4.5, 6.751, -4.631], [4.5, 2.25, -4.631], [0.0, 0.0, -2.94], [0.0, 4.501, -2.94], [4.5, 0.0, -2.94], [4.5, 4.501, -2.94], [6.75, 9.002, -1.47], [6.75, 4.501, -1.47], [2.25, 0.0, -1.47], [2.25, 4.501, -1.47], [6.75, 6.751, 0.0], [6.75, 2.25, 0.0], [2.25, 6.751, 0.0], [2.25, 2.25, 0.0], [0.0, 6.751, 1.693], [0.0, 2.25, 1.693], [4.5, 6.751, 1.693], [4.5, 2.25, 1.693], [0.0, 0.0, 3.384], [0.0, 4.501, 3.384], [4.5, 0.0, 3.384], [4.5, 4.501, 3.384], [6.75, 9.002, 4.854], [6.75, 4.501, 4.854], [2.25, 0.0, 4.854], [2.25, 4.501, 4.854], [6.75, 6.751, 6.324], [6.75, 2.25, 6.324], [2.25, 6.751, 6.324], [2.25, 2.25, 6.324], [-0.007, 6.687, 8.001], [-0.002, 2.29, 8.009], [4.508, 6.687, 8.001], [4.504, 2.288, 8.01], [8.927, 8.986, 9.612], [4.58, 8.984, 9.613], [4.525, 4.481, 9.839], [8.984, 4.482, 9.84], [2.252, 8.554, 10.89], [6.754, 5.072, 11.173], [6.754, 0.464, 11.181], [2.254, 4.031, 11.265], [6.759, 2.854, 12.439], [2.258, 6.365, 12.45], [2.26, 1.176, 13.33], [6.761, 8.901, 13.745], [4.464, 6.967, 14.304], [0.055, 6.967, 14.308], [8.966, 3.048, 14.449], [4.552, 3.048, 14.452], [0.01, 0.454, 15.418], [4.514, 0.454, 15.419], [2.262, 7.983, 15.6], [6.762, 1.982, 15.696], [6.759, 5.092, 16.072], [2.258, 4.962, 16.218], [2.262, 1.839, 16.174], [6.762, 8.121, 16.321], [4.369, 7.335, 17.239], [0.155, 7.338, 17.241], [8.951, 2.597, 17.238], [4.573, 2.597, 17.238], [0.022, 4.967, 18.504], [4.502, 4.967, 18.506], [6.763, 3.536, 18.598], [6.763, 6.496, 18.564], [2.262, 3.394, 18.675], [2.262, 6.388, 18.79], [2.26, 0.358, 18.653], [6.761, 0.578, 18.76], [4.56, 2.722, 19.966], [-0.036, 2.723, 19.966], [4.562, 7.221, 19.955], [-0.037, 7.218, 19.957], [2.263, 1.938, 21.243], [6.763, 1.978, 21.448], [2.263, 7.963, 21.285], [6.763, 7.972, 21.395], [2.26, 4.927, 21.45], [6.76, 4.972, 21.296], [4.52, 0.464, 21.346], [0.006, 0.464, 21.344], [4.439, 7.207, 22.693], [0.086, 7.21, 22.695], [4.417, 2.706, 22.719], [0.108, 2.704, 22.72], [2.263, 6.469, 24.138], [6.764, 6.57, 23.89], [2.263, 3.461, 24.218], [6.763, 3.387, 23.892], [2.26, 0.472, 24.0], [6.759, 0.481, 24.116], [4.529, 4.966, 24.117], [-0.003, 4.966, 24.115], [4.574, 2.644, 25.476], [-0.048, 2.647, 25.477], [4.546, 7.304, 25.443], [-0.02, 7.302, 25.444]]}}], "notes_on_the_results": {"notes": ["in cell 1 the two interfaces together are rich in the semiconductor's anions, as the search could choose among a face's endings and add atoms; a real contact with fewer to draw on could have another barrier", "at electron barriers under 0.14 eV the Fermi level is inside r²SCAN's own conduction band, whose electrons may hold the barrier up", "a negative interface energy may mean that the two crystals gain by reacting, or may come from where a free chemical potential was put in its range. The barrier is that of the arrangements found, and another search could give a different one", "the search could add or remove atoms at the chemical potentials given, as if from a reservoir, and the interface energy includes what that gained; had the two crystals been their only source, with pure elements left over or the alloy's proportions shifted, the same cells would give 0.69 J/m², or less if those elements reacted in turn", "along (001) this ordered alloy is a stack of pure planes, and the search tried only three of each face's four endings, so which parent compound's layer meets the contact, and a surplus of up to a plane, may come from that limit or from only a slight preference"]}, "run_times": ["structure search with the learned potential PET-MAD (133 atoms): 673 s on 16 vCPUs (AMD EPYC).", "r²SCAN relaxation in our DFT code (133 atoms): 186 s on 16 vCPUs (AMD EPYC).", "r²SCAN single point in our DFT code (133 atoms): 940 s on 60 vCPUs (Intel Xeon)."]}